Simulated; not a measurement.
{"formula": "Ca4Al6WO16", "space_group": "I-43m", "property": "relaxed structure and ground state", "method": {"name": "r²SCAN+D4", "program": "dft", "in_general": "The crystal is relaxed with density functional theory in a plane-wave PAW code, using r²SCAN+D4, with spin. That is r²SCAN, a meta-GGA functional, with the D4 correction for dispersion forces. DFT starts from a learned potential's guess (PET-MAD or PET-OMat) where that lies near the starting structure, and from the starting structure too where the guess goes far. A few collinear magnetic orders are tried wherever a moment survives, and the relaxation keeps the starting symmetry unless such an order lowers it. All this is at 0 K, for perfectly ordered crystals, without zero-point energy, spin–orbit coupling or a Hubbard U. D4 adds an attraction between pairs of atoms, whose strength goes by their elements, their numbers of neighbours and their estimated charges, and a term for triples. For many elements the pairs' strength can change abruptly with the number of neighbours, which put steps of up to 40 meV per atom in the energies of their measured crystals as we scaled the cells. Such steps turned up with Be, Na, Mg, K, Ca, Cr, Mn, Fe, Co, Ni, Rb, Sr, Tc, Ru, Pd, In, Sn, Cs, Ba, Eu, Re, Os, Tl and Pb, though seldom with some of them. Smaller ones, of up to about 7 meV per atom, also turned up with some of the other elements, most often Mo and W."}, "notes": ["The dispersion term of r²SCAN+D4 can change abruptly with an atom's number of neighbours. As we scaled measured crystals' cells, this put steps of up to 25 meV per atom in the energies of some with Ca. We didn't check this crystal or its elements' references for such a step. One could make its cell and energy wrong."], "structure": {"cell": {"a": 9.336}, "sites": [["Ca", "8c", 0.2507, 0.2507, 0.2507], ["Al", "12d", 0.25, 0.5, 0], ["W", "2a", 0, 0, 0], ["O", "8c", 0.1097, 0.1097, 0.1097], ["O", "24g", 0.1539, 0.1539, 0.5433]], "relaxed_in": "r²SCAN+D4", "starting_structure": "a calculated one from the Materials Project", "before_relaxation": {"space_group": "I-43m", "cell": {"a": 9.46}, "sites": [["Ca", "8c", 0.249, 0.249, 0.249], ["Al", "12d", 0.25, 0.5, 0], ["W", "2a", 0, 0, 0], ["O", "8c", 0.1104, 0.1104, 0.1104], ["O", "24g", 0.1534, 0.1534, 0.5437]]}}, "values": {"volume_Å3_per_atom": 15.07, "density_g_per_cm3": 3.11, "formation_energy_eV_per_atom": -3.2, "band_gap_eV": 4.54, "least_direct_gap_eV": 4.54, "magnetic_order": "none"}, "notes_on_the_results": {"notes": ["Relaxed Ca₄Al₆WO₁₆: space group I-43m, 27 atoms in the primitive cell, 15.07 Å³ per atom, 3.11 g/cm³", "Neighbours: Ca has 7 O (1 at 2.28, 3 at 2.31 and 3 at 3.02 Å). Al has 4 O at 1.74 Å [AlO₄ tetrahedron, angles 105 to 118°]. W has 4 O at 1.77 Å [WO₄ tetrahedron]. O1 has 1 W at 1.77 Å and 1 Ca at 2.28 Å. O2 has 2 Al at 1.74 Å (143° apart) and 2 Ca at 2.31 and 3.02 Å. The shortest Ca–Al distance is 3.30 Å and Al–Al 3.30 Å.", "Formation energy: −3.200 eV per atom, from fcc Ca (space group Fm-3m), fcc Al (space group Fm-3m), bcc W (space group Im-3m) and O₂ molecules.", "Magnetism: no moments survive from a start with parallel spins.", "Band gap (r²SCAN+D4): 4.54 eV, direct, at Γ."]}, "run_times": {"this_calculation": ["The learned potential PET-MAD, first guess at the structure, which DFT may not use (27 atoms): 17 s on 4 vCPUs (AMD EPYC).", "r²SCAN+D4 single point, 2 runs (27 atoms): 23 s (3×3×3 k-mesh, spin-polarised) and 23 s (5×5×5 k-mesh) on 4 vCPUs (AMD EPYC).", "r²SCAN+D4 relaxation (27 atoms, 3×3×3 k-mesh, 5 steps): 25 s on 4 vCPUs (AMD EPYC).", "r²SCAN+D4 single point with band energies (27 atoms, 3×3×3 k-mesh, bands at 22 k-points): 7 s on 16 vCPUs (AMD EPYC).", "r²SCAN+D4 single point with band energies (27 atoms, 3×3×3 k-mesh, bands at 2 k-points): 14 s on 4 vCPUs (AMD EPYC).", "Together these used 8.7 vCPU-minutes."]}}